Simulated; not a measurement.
{"formula": "K2MoF5", "space_group": "C2/c", "property": "a calculation that gave no result", "of": {"calculation": "magnetocrystalline anisotropy", "settings": {"functional": "r2SCAN", "self-consistent": false}}, "method": {"name": "magnetocrystalline anisotropy, for the crystal as relaxed in r²SCAN+U (U = 2.7 eV on Mo)", "program": "dft"}, "notes": ["The remaining notes are on the crystal's structure and ground state.", "The gap in r²SCAN+U may be too narrow, but a U on Mo or W can also open a gap in a crystal that is really a metal.", "r²SCAN+U can choose the wrong magnetic order, or give one to a crystal that really has none."], "caution": "The crystal's structure or ground state is in some doubt; see the notes after the results.", "structure": {"cell": {"a": 12.22, "b": 6.037, "c": 8.068, "beta": 109.14}, "sites": [["K", "8f", 0.1724, 0.4723, 0.3365], ["Mo", "4a", 0, 0, 0], ["F", "4e", 0, 0.1, 0.25], ["F", "8f", 0.1269, 0.2369, 0.5891], ["F", "8f", 0.1317, 0.2253, 0.0403]], "relaxed_in": "r²SCAN+U (U = 2.7 eV on Mo)", "starting_structure": "a calculated one from the Alexandria database"}, "ground_state": {"method": "r²SCAN+U", "program": "dft", "energy_above_hull_meV_per_atom": 0, "magnetic_order": "antiferromagnetic"}, "notes_on_the_results": {"notes": ["The anisotropy is not settled, since second variation couldn't be solved, and self-consistent runs alone aren't made for an order of so low a symmetry. The finest k-mesh has 36 points, with a smearing of 0.05 eV.", "The remaining notes are on the crystal's structure and ground state.", "In rougher runs, whose k-points may differ, another magnetic order lies only 2.5 meV per Mo above the one that is given, and has a gap in r²SCAN+U that is about 0.3 eV narrower."]}, "run_times": {"this_calculation": ["r²SCAN single point with force-theorem magnetic anisotropy, stopped by an error (16 atoms, 36 k-points, spin-polarised): 30 s on 16 vCPUs (Intel Xeon).", "r²SCAN single point (16 atoms, 36 k-points, spin-polarised): 14 s on 16 vCPUs (Intel Xeon).", "pymatgen, Ewald sums of magnetic dipoles: 1 s on 4 vCPUs (AMD EPYC).", "Together these used 12 vCPU-minutes."]}}